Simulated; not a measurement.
{"material": "amorphous Si₇₈Ca₂₂ oxynitride with 70% N", "family": "silicate glasses and oxynitrides", "design": {"base": "Si", "second": "Ca", "second_percent": 22, "third": null, "third_percent": 0, "fourth": null, "fourth_percent": 0, "nitrogen": 70}, "nominal_atomic_percent": {"Ca": 9.49, "N": 39.81, "O": 17.06, "Si": 33.64}, "method": "One cell of this glass, which learned potentials quenched from the melt and DFT then relaxed. One cell's values scatter about the glass's. Springs kept the hot anions from pairing. So fast a quench leaves more disorder than a real glass has, and the composition may really crystallise or unmix. VASP then calculated the cells in r²SCAN+rVV10 at one k-point, without spin. A cell counts as relaxed if no force is over 0.15 eV/Å. A learned potential proposes how the ions follow a strain or a field, and directions in which it slides are pinned. That can leave one cell's modulus a fifth too high. The moduli are Voigt's averages, an upper bound. Neighbours are counted within 1.32 times the cation's usual distance to its three nearest anions, and their means are over the cations. The mean bond length averages each kind of bond's median. The formation energy is from the elements' crystals and molecules, whose runs had their own cutoff and k-meshes, with no correction. The electrons' responses are plain r²SCAN's. The spectrum is of independent electrons on a finer mesh, with the empty bands raised by HSE06's shift. Tauc's line is fitted where α is 30,000 to 200,000 per cm, and no gap is given where it ends well below the cells' lowest transitions. The index is at 633 nm, from ε∞ in a finite field, with that spectrum's dispersion.", "check_against_measurements": {"summary": "Against measurements on dense films and bulk glasses of oxides and oxynitrides, this method's mean error, and its root-mean-square error in a change, were: density 1% low and 5% (45 cases); Young's modulus 18% low and 21% (29 cases); index 1% high and 3% (34 cases); dielectric constant κ 3% low and 37% (76 cases); Tauc gap 13% low and 23% (31 cases, and 1 with no value). Over amorphous materials of all sorts, they were 1% high and 2% for 50 bond lengths, and 1% high and 13% for 53 coordination numbers. No formation energy or thermal conductivity was compared.", "properties": {"density": {"bar": "met", "least_change_taken_as_resolved": "12%"}, "Young's modulus": {"bar": "missed, with an error in a change of 21% (23% among films), against a bar of 11% and 64% for predicting no change", "least_change_taken_as_resolved": "26%"}, "refractive index": {"bar": "missed, with an error in a change of 4.1% among films, against a bar of 3.5% and 19% for predicting no change", "least_change_taken_as_resolved": "7%"}, "dielectric constant κ": {"bar": "missed, with an error in a change of 37% (45% among films), against a bar of 15% and 90% for predicting no change", "least_change_taken_as_resolved": "45%"}, "Tauc gap": {"bar": "missed, with an error in a change of 23%, against a bar of 9% and 39% for predicting no change", "least_change_taken_as_resolved": "26%"}, "mean bond length": {"bar": "missed, with an error in a change of 2.7% among films, against a bar of 2% and 22% for predicting no change", "least_change_taken_as_resolved": "4%"}, "mean coordination number": {"bar": "missed, with an error in a change of 13% (15% among films), against a bar of 10% and 69% for predicting no change", "least_change_taken_as_resolved": "17%"}}}, "atoms_in_the_cell": {"Ca": 9, "N": 40, "O": 17, "Si": 34}, "density_g_per_cm3": 2.917, "youngs_modulus_gpa": 173.83, "mean_coordination": 4.581, "mean_bond_length_angstrom": 1.982, "formation_energy_ev_per_atom": -1.729, "static_dielectric_constant": 9.032, "refractive_index": 1.902, "tauc_gap_ev": 5.064, "bulk_modulus_gpa": 119.05, "shear_modulus_gpa": 69.164, "electronic_dielectric_constant": 3.523, "hse06_gap_between_levels_at_gamma_ev": 4.448, "failures": [], "structure_from_the_learned_potential": {"cubic_cell_side_angstrom": 10.702, "positions_angstrom": {"Ca": [[7.254, 9.71, 0.87], [10.335, 8.867, 10.515], [7.761, 3.237, 5.074], [4.803, 7.199, 0.791], [7.554, 10.205, 5.05], [7.795, 4.023, 1.412], [1.294, 3.201, 6.397], [9.502, 4.18, 9.091], [3.679, 0.784, 10.234]], "N": [[3.804, 10.152, 8.029], [10.695, 8.42, 6.69], [4.108, 3.326, 10.112], [3.042, 4.414, 1.937], [0.951, 2.688, 2.24], [4.374, 6.38, 6.171], [8.24, 8.897, 9.32], [6.016, 1.57, 4.14], [2.304, 6.738, 0.741], [1.425, 4.035, 10.413], [2.415, 1.803, 8.431], [7.576, 1.684, 1.737], [2.662, 6.94, 3.773], [10.554, 6.844, 4.344], [5.558, 6.886, 3.432], [3.092, 2.262, 3.975], [9.284, 10.685, 7.179], [0.256, 5.306, 2.0], [9.898, 9.755, 4.367], [1.322, 0.188, 6.313], [5.385, 8.671, 9.674], [9.596, 2.836, 0.39], [7.109, 3.573, 9.746], [4.271, 1.128, 6.34], [0.56, 6.999, 9.155], [2.716, 4.447, 7.813], [8.095, 0.905, 9.728], [0.71, 8.612, 2.068], [6.83, 7.143, 7.691], [10.542, 2.348, 8.148], [9.627, 10.597, 1.334], [9.316, 4.293, 3.611], [9.982, 1.862, 5.383], [1.453, 4.458, 4.294], [0.987, 0.357, 3.478], [7.874, 2.397, 7.295], [0.632, 10.271, 8.912], [1.528, 6.301, 6.431], [6.669, 10.037, 7.542], [3.279, 7.121, 8.573]], "O": [[5.349, 5.003, 8.26], [5.444, 5.036, 0.451], [1.178, 1.432, 10.608], [4.228, 4.69, 4.323], [2.692, 8.885, 10.109], [2.918, 0.686, 1.76], [7.109, 5.384, 6.109], [5.631, 1.477, 8.701], [8.317, 6.6, 2.824], [6.845, 7.603, 1.162], [5.215, 2.854, 1.904], [3.993, 10.491, 4.034], [8.395, 7.79, 5.558], [7.243, 9.085, 3.208], [3.538, 8.788, 2.03], [9.509, 6.06, 7.296], [5.318, 0.164, 1.745]], "Si": [[0.169, 0.471, 4.947], [9.712, 5.921, 3.146], [0.2, 3.927, 3.143], [6.718, 8.544, 8.653], [0.169, 9.973, 7.356], [5.593, 4.221, 9.642], [9.411, 1.715, 7.015], [0.536, 2.776, 0.569], [1.69, 5.172, 1.053], [8.094, 6.639, 6.667], [5.785, 5.963, 7.025], [8.22, 10.369, 8.501], [2.994, 3.957, 3.624], [4.424, 1.292, 4.66], [1.99, 1.501, 2.865], [3.947, 10.28, 2.451], [2.796, 0.599, 7.168], [3.019, 6.001, 7.271], [0.826, 1.232, 8.992], [8.845, 1.304, 0.69], [2.062, 7.336, 9.811], [2.147, 7.814, 2.253], [10.587, 9.978, 2.627], [9.956, 8.244, 5.142], [7.21, 2.138, 8.851], [6.936, 7.562, 2.787], [6.127, 1.553, 2.442], [2.661, 3.495, 9.134], [3.881, 8.707, 8.946], [4.319, 6.373, 4.357], [1.395, 6.201, 4.722], [0.288, 6.948, 7.497], [4.346, 3.881, 1.031], [5.272, 0.317, 7.574]]}}, "structure_relaxed_by_dft": {"cubic_cell_side_angstrom": 10.693, "positions_angstrom": {"Ca": [[7.217, 9.738, 0.846], [10.326, 8.86, 10.513], [7.723, 3.238, 5.048], [4.807, 7.189, 0.8], [7.555, 10.223, 5.063], [7.758, 3.98, 1.411], [1.311, 3.202, 6.395], [9.568, 4.221, 9.137], [3.648, 0.741, 10.228]], "N": [[3.804, 10.137, 8.016], [10.681, 8.399, 6.694], [4.111, 3.315, 10.121], [3.045, 4.408, 1.94], [0.954, 2.695, 2.242], [4.362, 6.374, 6.169], [8.237, 8.883, 9.31], [6.018, 1.565, 4.135], [2.312, 6.729, 0.746], [1.426, 4.032, 10.406], [2.406, 1.798, 8.41], [7.58, 1.66, 1.73], [2.664, 6.924, 3.776], [10.549, 6.837, 4.35], [5.565, 6.849, 3.415], [3.086, 2.258, 3.981], [9.286, 10.675, 7.161], [0.25, 5.31, 1.996], [9.891, 9.742, 4.36], [1.318, 0.176, 6.3], [5.377, 8.666, 9.669], [9.592, 2.834, 0.397], [7.122, 3.57, 9.737], [4.274, 1.129, 6.335], [0.551, 6.974, 9.16], [2.741, 4.42, 7.807], [8.098, 0.907, 9.708], [0.713, 8.597, 2.063], [6.813, 7.145, 7.672], [10.518, 2.35, 8.14], [9.627, 10.578, 1.322], [9.279, 4.312, 3.584], [9.972, 1.875, 5.366], [1.443, 4.448, 4.292], [0.982, 0.356, 3.469], [7.84, 2.366, 7.252], [0.63, 10.265, 8.903], [1.521, 6.264, 6.442], [6.67, 10.032, 7.542], [3.26, 7.114, 8.566]], "O": [[5.351, 4.999, 8.26], [5.448, 5.038, 0.443], [1.191, 1.435, 10.594], [4.225, 4.681, 4.325], [2.687, 8.881, 10.108], [2.915, 0.686, 1.759], [7.1, 5.369, 6.101], [5.626, 1.484, 8.703], [8.345, 6.702, 2.816], [6.828, 7.641, 1.164], [5.267, 2.885, 1.92], [3.995, 10.482, 4.032], [8.376, 7.79, 5.552], [7.17, 9.131, 3.228], [3.538, 8.776, 2.03], [9.494, 6.045, 7.289], [5.305, 0.177, 1.725]], "Si": [[0.168, 0.478, 4.936], [9.696, 5.942, 3.137], [0.18, 3.925, 3.144], [6.708, 8.542, 8.643], [0.171, 9.954, 7.346], [5.598, 4.203, 9.634], [9.394, 1.721, 6.995], [0.541, 2.768, 0.576], [1.691, 5.165, 1.059], [8.079, 6.632, 6.659], [5.775, 5.957, 7.019], [8.225, 10.358, 8.488], [2.987, 3.952, 3.624], [4.427, 1.293, 4.66], [1.984, 1.5, 2.868], [3.947, 10.267, 2.449], [2.795, 0.591, 7.152], [3.022, 5.981, 7.275], [0.82, 1.236, 8.979], [8.848, 1.296, 0.677], [2.058, 7.323, 9.812], [2.149, 7.796, 2.259], [10.581, 9.963, 2.625], [9.944, 8.233, 5.143], [7.213, 2.144, 8.83], [6.923, 7.593, 2.792], [6.133, 1.543, 2.441], [2.669, 3.475, 9.134], [3.877, 8.695, 8.936], [4.321, 6.368, 4.358], [1.392, 6.187, 4.727], [0.285, 6.929, 7.497], [4.356, 3.881, 1.045], [5.275, 0.324, 7.567]]}}, "run_times": ["melt and quench on the learned potential PET-MAD-S 1.6 (with VASP's single points, to correct its pressure), 6 runs (99 to 102 atoms): 6,704 to 11,057 s each on 4 vCPUs (AMD EPYC).", "r²SCAN+rVV10 relaxation in VASP, 6 runs (99 to 102 atoms): 343 to 1,139 s each on 16 vCPUs (AMD EPYC).", "r²SCAN response to a field in VASP, 4 runs (99 to 102 atoms): 960 to 1,255 s each on 16 vCPUs (AMD EPYC).", "r²SCAN+rVV10 force constants in VASP, 4 runs (99 to 102 atoms): 351 to 781 s each on 16 vCPUs (AMD EPYC).", "r²SCAN+rVV10 elastic constants in VASP, 6 runs (99 to 102 atoms): 613 to 1,090 s each on 16 vCPUs (AMD EPYC, Intel Xeon).", "HSE06 levels in VASP, 4 runs (99 to 102 atoms): 109 to 217 s each on 16 vCPUs (AMD EPYC, Intel Xeon).", "r²SCAN optical spectrum in VASP, 4 runs (99 to 102 atoms): 478 to 646 s each on 16 vCPUs (AMD EPYC, Intel Xeon)."]}